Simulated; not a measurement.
{"formula": "CrH", "space_group": "P6_3/mmc", "property": "relaxed structure and ground state", "method": {"name": "r²SCAN+rVV10", "program": "dft", "in_general": "The crystal is relaxed with density functional theory in a plane-wave PAW code, using r²SCAN+rVV10, with spin. That is r²SCAN, a meta-GGA functional, with the nonlocal rVV10 term for dispersion forces. DFT starts from a learned potential's guess (PET-MAD or PET-OMat) where that lies near the starting structure, and from the starting structure too where the guess goes far. A few collinear magnetic orders are tried wherever a moment survives, and the relaxation keeps the starting symmetry unless such an order lowers it. All this is at 0 K, for perfectly ordered crystals, without zero-point energy, spin–orbit coupling or a Hubbard U.", "caveats": ["In our tests, without rVV10, r²SCAN made most magnetic metals' net moments too large, a few by over half. A weak moment can be several times too large, and even a large one may not be real."]}, "notes": ["In our tests, without rVV10, r²SCAN made most magnetic metals' net moments too large, a few by over half. A weak moment can be several times too large, and even a large one may not be real."], "structure": {"cell": {"a": 2.799, "c": 4.514}, "sites": [["Cr", "2c", "1/3", "2/3", 0.25], ["H", "2a", 0, 0, 0]], "relaxed_in": "r²SCAN+rVV10", "starting_structure": "a calculated one from the Alexandria database", "before_relaxation": {"space_group": "P6_3/mmc", "cell": {"a": 2.67, "c": 4.35}, "sites": [["Cr", "2c", "1/3", "2/3", 0.25], ["H", "2a", 0, 0, 0]]}}, "values": {"volume_Å3_per_atom": 7.66, "density_g_per_cm3": 5.75, "formation_energy_eV_per_atom": 0.027, "cohesive_energy_eV_per_atom": 3.01, "band_gap_eV": 0.0, "magnetic_order": "antiferromagnetic", "net_spin_moment_μB_per_formula_unit": 0.0, "largest_atomic_spin_moment_μB": 2.27}, "notes_on_the_results": {"notes": ["Relaxed CrH: space group P6_3/mmc, 4 atoms in the primitive cell, 7.66 Å³ per atom, 5.75 g/cm³", "Neighbours: Cr has 6 H at 1.97 Å and 12 Cr (6 at 2.78 and 6 at 2.80 Å) [distorted CrH₆ trigonal prism]. H has 6 Cr at 1.97 Å.", "Formation energy: 0.027 eV per atom, from antiferromagnetic bcc Cr (space group Im-3m) and H₂ molecules.", "Magnetism: antiferromagnetic, with no net moment. Spins are opposed in 2/3 of the Cr–Cr pairs at 2.78 Å and in 2/3 at 2.80 Å. The spins form alternating (110) layers, 1.4 Å apart. The moments within atomic spheres, whose radii are about 0.4 of each atom's shortest bond and so grow with it, are Cr ±2.27 μB.", "This is the lowest state found from 22 collinear starts. On one structure close to the final one, rougher runs with fewer k-points give the states these energies in meV per Cr, by the share of Cr–Cr pairs that are opposed: this order (2/3 at 2.74 Å and 2/3 at 2.76 Å), −275; 2/3 at 2.74 Å and half at 2.76 Å, −199; 2/3 at 2.74 Å and 1/3 at 2.76 Å (1.7 μB on Cr), −87; none at 2.74 Å and all at 2.76 Å (1.5 μB on Cr), −73; no moments, 0. With each relaxed and with the full k-points, this state lies 158 meV per Cr below the state without moments. The list leaves out further states, from −55 up.", "This order strains the crystal by up to 0.4% and shifts atoms by up to 0.07 Å, which is averaged out in the structure above. Before that averaging, Cr has 6 H (2 at 1.92 and 4 at 2.00 Å).", "Band gap (r²SCAN+rVV10): none, so it is a metal. The density of states at the Fermi level, averaged over about 0.1 eV, is 0.34 per eV per atom."]}, "run_times": {"this_calculation": ["r²SCAN+rVV10 single point, 21 runs: from 3 s (4 atoms, 486 k-points, spin-polarised) to 6 s (8 atoms, 784 k-points, spin-polarised, light settings) on 4 vCPUs (AMD EPYC), summing to 85 s.", "r²SCAN+rVV10 single point, 9 runs (spin-polarised): from 3 s (8 atoms, 784 k-points, light settings) to 14 s (8 atoms, 1,664 k-points) on 16 vCPUs, summing to 71 s.", "r²SCAN+rVV10 relaxation, 3 runs (4 atoms): from 5 s (1,764 k-points, 7 steps) to 7 s (1,352 k-points, spin-polarised, 8 steps) on 4 vCPUs (AMD EPYC), summing to 18 s.", "r²SCAN+rVV10 relaxation, 7 runs: from 6 s (4 atoms, 10,000 k-points, 8 steps) to 24 s (8 atoms, 784 k-points, spin-polarised, 10 steps) on 16 vCPUs, summing to 79 s.", "r²SCAN+rVV10 single point (16 atoms, 384 k-points, spin-polarised, light settings): 52 s on 16 vCPUs (AMD EPYC).", "r²SCAN+rVV10 single point with band energies (8 atoms, 1,456 k-points, bands at 558 k-points, spin-polarised): 7 s on 16 vCPUs (AMD EPYC).", "Together these used 63 vCPU-minutes."]}}